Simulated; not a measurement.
{"formula": "Ra2PoSe2", "space_group": "I4/mmm", "property": "orbital make-up of the electronic states", "method": {"name": "r²SCAN+rVV10, with Löwdin's projections of the states", "program": "our DFT code", "known_error": "In our tests on 61 crystals, our DFT code and VASP agreed within 0.05 eV on a centre and 1 point on a share nine times in ten, but another choice of orbitals often changes a share by 10 to 60% of itself, and typically moves a centre by 0.1 eV, or by 0.3 for an early metal's d and 0.7 for a metal's p."}, "notes": ["Our DFT code projects the states on free atoms' orbitals, made orthogonal by Löwdin's method, and our own script averages over energy, so counts and shares are approximate.", "A shell's centre is the mean energy of the middle 80% of its filled states, over all its element's atoms, and its marks are the means around their 10% and 90% points. Its count includes its share of the bonds, so a formally empty shell has one too.", "Energies are from the valence-band top, and states are counted down to −17 eV. A shell may have gaps between its marks, so its centre is a mean and needn't be a level. Weight in a distant band can pull a mark far out, and the centre too.", "The shares of the highest filled and the lowest empty state are means over any states that are degenerate with them. Those within 0.3 eV can differ, since a flatter band nearby can outweigh that state.", "The rest of the states lies in shells that aren't named, such as most elements' outer s, or in no orbital, as between the atoms. Most metals' empty p shells aren't projected on, so their neighbours' counts and shares take in part of that weight.", "The empty d shell of Ra is projected on for the shares, and not for the counts.", "The d shell of Ra is wide enough to take in part of the neighbours' states, so its weight in the filled states can be too high.", "These states are calculated without spin–orbit coupling, which would split Po 6p and Se 4p.", "The remaining notes are on the crystal's structure and ground state.", "Nearly all the compounds of Po and Ra from which the hull is built are copies of like elements' compounds, so a missing competing phase is likelier than usual.", "Without spin–orbit coupling, the gap in r²SCAN+rVV10 of a compound of Pb, Bi or Po can be far wider than the real one, as it is in PbTe and Bi₂Te₃.", "With spin–orbit coupling a gap in r²SCAN+rVV10 is usually too narrow, so it needn't be nearer the real one than the gap without."], "structure": {"cell": {"a": 4.686, "c": 17.106}, "sites": [["Ra", "4e", 0, 0, 0.3648], ["Po", "2a", 0, 0, 0], ["Se", "4e", 0, 0, 0.1707]], "relaxed_in": "r²SCAN+rVV10", "starting_structure": "a guess, made by putting other elements into another crystal's structure, with its cell estimated from like compounds, by learned potentials and a fit to DFT's volumes"}, "values": {"filled_shells": {"Po 6p": {"electrons_per_atom": 4.6, "centre_eV": -1.89, "lower_mark_eV": -4.2, "upper_mark_eV": -0.4}, "Se 4p": {"electrons_per_atom": 5.2, "centre_eV": -1.89, "lower_mark_eV": -3.8, "upper_mark_eV": -0.9}}, "shares_within_0.3_eV_of_the_valence_band_top_percent": {"Po 6p": 64, "Se 4p": 27, "Ra 6d": 6, "the rest": 2}, "shares_within_0.3_eV_of_the_conduction_band_bottom_percent": {"Po 6p": 41, "Se 4p": 20, "Ra 6d": 8, "the rest": 31}, "shares_of_the_highest_filled_state_percent": {"Po 6p": 75, "Se 4p": 23, "the rest": 2}, "shares_of_the_lowest_empty_state_percent": {"Po 6p": 41, "Se 4p": 19, "Ra 6d": 3, "the rest": 37}}, "ground_state": {"method": "r²SCAN+rVV10", "program": "our DFT code", "energy_above_hull_meV_per_atom": 31, "magnetic_order": "none"}, "run_times": {"this_property": ["Our DFT code, r²SCAN+rVV10 single point with density of states, 2 runs (5 atoms, 6×6×6 k-mesh, 12×12×12 k-mesh for the density of states): 15 to 17 s each on 16 vCPUs (Intel Xeon).", "Of these, the runs added for the analysis of the shells (methods run: r²SCAN+rVV10) used 4.5 vCPU-minutes.", "Of these, the runs added for the analysis of the band edges (methods run: r²SCAN+rVV10) used 4.0 vCPU-minutes.", "A calculation may also rest on runs that weren't added for it."]}}